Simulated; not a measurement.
{"formula": "FeNiPt2", "space_group": "P4/mmm", "property": "relaxed structure and formation energy", "method": {"name": "r²SCAN", "program": "our DFT code", "known_error": "On magnetic metals in our tests, it missed measured formation enthalpies by 0.08 eV per atom and volumes by 2% on average."}, "notes": ["A learned potential took the relaxation's first steps, and DFT finished it. No distortion of lower symmetry was looked for, except any that an order of spins or orbitals brings, so the crystal may be unstable against one.", "The values with spin–orbit coupling rest on a further run, with no atom moved and the spins started along c. All the others leave it out. In our tests on six compounds, our DFT code and VASP differed by 0.01 eV per atom on average in the coupling's effect on the formation energy.", "The hull is built from a list of measured and predicted phases of these elements, in the same method. Most of those were relaxed by a learned potential and then loosely by DFT, which in a few left the potential's cell as it was.", "In our tests the cohesive energies of 22 transition metals missed by 0.4 eV per atom on average, and a compound carries its elements' errors in proportion.", "The states at the Fermi level are averaged over about 0.1 eV.", "The formation energy is relative to ferromagnetic bcc Fe, ferromagnetic fcc Ni and fcc Pt.", "The relaxed crystal is itself among the listed phases, one from the Materials Project.", "r²SCAN puts the magnetic metals Cr, Fe and Co too low in energy beside many of their compounds, so one that has been made can seem unstable, most of all where that element is among its competing phases. In our tests, the formation energies of CoSb, Co₂P, Zr₂Co, HfCo₂, FeGe, FeSi and Cr₃Si lay about 0.1 to 0.2 eV per atom above measured ones, but those of Pt's alloys with Cr or Fe (CrPt₃, FePt, FePt₃ and Fe₃Pt) lay about as far below.", "r²SCAN can give a metal moments that are too large, or that the real one lacks, and can choose the wrong order."], "values": {"formation_energy_eV_per_atom": -0.305, "energy_above_hull_meV_per_atom": 0, "cohesive_energy_eV_per_atom": 5.47, "band_gap_eV": 0.0, "states_at_fermi_level_per_eV_per_atom": 0.54, "unenhanced_sommerfeld_coefficient_mJ_per_K2_per_mol_of_atoms": 1.27, "density_g_per_cm3": 15.49, "volume_Å3_per_atom": 13.53, "magnetic_order": "ferromagnetic", "kind_of_order_is_decided_in_this_method": true, "net_moment_μB_per_formula_unit": 5.16, "formation_energy_with_spin_orbit_eV_per_atom": -0.292, "band_gap_with_spin_orbit_eV": 0.0, "states_at_fermi_level_with_spin_orbit_per_eV_per_atom": 0.53, "dimensions_of_bonding": 3, "is_polar": false, "nearest_neighbours_Å": {"Fe–Pt": 2.65, "Ni–Pt": 2.65}, "neighbours": {"Fe": "8 Pt at 2.65 Å and 4 Ni at 2.73 Å [cuboctahedron]", "Ni": "8 Pt at 2.65 Å and 4 Fe at 2.73 Å [cuboctahedron]", "Pt": "4 Fe at 2.65 Å, 4 Ni at 2.65 Å and 4 Pt at 2.73 Å [cuboctahedron]"}, "shortest_distances_of_other_pairs_Å": {"Fe–Fe": 3.64, "Ni–Ni": 3.64}, "lowest_mixture_of_other_formulas": [{"formula": "Fe2Ni3Pt3", "space_group": "Pmmm", "share_of_atoms": 0.5, "formation_energy_eV_per_atom": -0.266, "structure_is_from": "Alexandria"}, {"formula": "Fe2NiPt5", "space_group": "Pbam", "share_of_atoms": 0.5, "formation_energy_eV_per_atom": -0.294, "structure_is_from": "Alexandria"}], "energy_above_that_mixture_meV_per_atom": -25}, "measured": ["Measured: density 15.39 g/cm³ (ferronickelplatinum, calculated from X-ray cell).", "Measured: density 15.39 g/cm³ (ferronickelplatinum)."], "structure": {"cell": {"a": 3.855, "c": 3.641}, "sites": [["Fe", "1a", 0, 0, 0], ["Ni", "1c", 0.5, 0.5, 0], ["Pt", "2e", 0, 0.5, 0.5]], "relaxed_in": "r²SCAN", "before_relaxation": {"source": "a calculated one from the Materials Project", "space_group": "P4/mmm", "cell": {"a": 3.858, "c": 3.64}, "sites": [["Fe", "1a", 0, 0, 0], ["Ni", "1c", 0.5, 0.5, 0], ["Pt", "2e", 0, 0.5, 0.5]]}}, "notes_on_the_results": {"notes": ["Another structure of this formula, one from the Materials Project in space group P4/mmm too but with its atoms arranged differently, lies 71 meV per atom above the crystal."]}, "run_times": {"relaxation_and_ground_state": ["Our DFT code, r²SCAN single point, 13 runs: from 5 s (4 atoms, 180 k-points, spin-polarised) to 94 s (4 atoms, 784 k-points, spin-polarised, light settings) on 4 vCPUs, summing to 5.5 min.", "Our DFT code, r²SCAN relaxation (4 atoms, 686 k-points, spin-polarised, 5 steps): 38 s on 4 vCPUs (AMD EPYC).", "Our DFT code, r²SCAN relaxation, 2 runs (spin-polarised): 33 s (8 atoms, 384 k-points, 5 steps) and 82 s (4 atoms, 3,744 k-points, 4 steps) on 16 vCPUs (Intel Xeon).", "Our DFT code, r²SCAN single point with band energies (4 atoms, 3,744 k-points, bands at 354 k-points, spin-polarised): 32 s on 16 vCPUs (Intel Xeon).", "Our DFT code, r²SCAN single point with density of states (4 atoms, 2,662 k-points, spin-polarised): 67 s on 4 vCPUs (Intel Xeon 6975P-C).", "Our DFT code, r²SCAN+SOC single point with density of states (4 atoms, 2,662 k-points): 3.3 min on 4 vCPUs (Intel Xeon 6975P-C).", "Together these used 82 vCPU-minutes."]}}